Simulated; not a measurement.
{"material": "WSi₂ on CdSe(000-1)", "family": "semiconductors under one contact", "design": {"semiconductor": "CdSe", "face": "(000-1)", "contact": "WSi2"}, "name": "WSi₂ on CdSe(000-1)", "semiconductor": "CdSe", "semiconductor_face": "(000-1)", "contact": "WSi2", "contact_structure": "MoSi₂ type", "contact_space_group": "I4/mmm", "spin": "none, so any magnetic order is left out", "terminating_element": null, "segregated_element": null, "method": "Periodic cells of alternating semiconductor and contact, each with two interfaces and its own orientation of the contact, which takes the strain. The learned potential PET-MAD chose each cell's endings and arrangement. Our DFT code then relaxed all but the semiconductor's middle in r²SCAN (PAW, 480 eV). A barrier joins r²SCAN's Fermi level to the bulk's HSE06 band edges through the electrostatic potential in that middle, with spin–orbit coupling in the valence edge. It is the named face's, and the interface energy is the mean of that face's and the opposite one's. The interface energy is against the bulk semiconductor and the strained contact, whose strain energy is the learned potential's, at the chemical potentials given, which are in the middle of any range that is left free, and against the pure element for any added atoms. That with no reservoir has each cell at the potentials that favour it least, of those that the two crystals allow. A relaxation has settled once its forces are under 0.12 eV/Å and the next step promises under 0.03 eV, or once they are under 0.35 eV/Å and two steps have gained under 0.03 eV.", "check_against_measurements": {"summary": "The calculated electron barriers were compared with 84 published values, for cleanly laid metals and a few silicides on 16 semiconductors, and their difference between two semiconductors under one contact was 0.42 eV off (root mean square), or 0.38 eV without two partly finished cases. Diamond, SiC, GaN and ZnO were then set aside, as their barriers had been 0.6 to 1.2 eV off in separate checks of changing the contact, and on the other eleven it was 0.30 eV off, against 0.58 eV for predicting none, with barriers that were 0.16 eV too low on average, and nearly 0.4 eV on ZnS, ZnTe and CdTe. The difference between two contacts on one III–V crystal was worse than predicting none, and so was that between two nitrides or other such compounds on Si or Ge. On Ge, counting a later comparison, six of the seven contacts that were calculated under 0.35 eV measure 0.49 to 0.60. The ordered alloys, InAs, GaSb, AlSb, AlP, BP, BAs, BeTe, CdSe, the polar faces of CdS, compound contacts on any of these but Si and Ge, hole barriers, interface energies and the effect of changing the face are unchecked.", "properties": {"electron barrier": {"bar": "missed, with an error in a change of 0.42 eV, against a bar of 0.40 and 1.50 for predicting no change, once two partly finished cases are counted", "least_change_taken_as_resolved": "0.45 eV"}}, "failed": {"a barrier's change between two contacts on one III–V crystal": "an error in a change of 0.22 eV, against a bar of 0.40 and 0.17 for predicting no change", "a barrier's change between two nitrides or other such compounds on Si or Ge": "an error in a change of 0.36 eV, against a bar of 0.40 and 0.26 for predicting no change"}}, "notes": ["on this polar face the barrier is rough, as the potential's slope in the semiconductor's middle is followed in a straight line to the face", "every interface is clean and at 0 K; the search lets the outer 3 to 4 Å of each crystal mix, which for a reactive metal can take up most or all of the contact, as that may be only 11 Å thick", "the search is short and can miss the lowest arrangement, and the barriers have no image lowering or band bending", "the k-mesh is shifted to leave out the zone's centre, so states at a band's very edge aren't sampled; a negative barrier means that the Fermi level lies in the band, and its size is rough", "VASP supplied the band edges' small steps from the k-mesh to the true extrema, and the spin–orbit shift", "the search could add or remove outer atoms, so the element that meets the contact needn't be the one that usually ends this face"], "caution": "Some of these results are doubtful; see the notes after them.", "electron_barrier_eV": -0.12, "hole_barrier_eV": 1.53, "hse06_band_gap_eV": 1.41, "interface_energy_J_per_m2": 1.88, "interface_energy_with_no_reservoir_J_per_m2": 2.39, "values_are": "means over the cells", "cells_without_a_result": 0, "barrier_standard_error_eV": 0.27, "barrier_standard_error_is": "from these cells' scatter", "chemical_potentials_against_the_elements_eV": {"Cd": -0.76, "Se": -0.76, "W": -0.47, "Si": -0.23}, "cells": [{"contact_face": "(001)", "contact_strains_percent": [-0.6, -4.3], "area_angstrom2": 98.1, "formula": "Cd42Se50Si77W40", "electron_barrier_eV": 0.16, "hole_barrier_eV": 1.26, "interface_energy_J_per_m2": 2.1, "rough_electron_barrier_at_the_opposite_face_eV": -0.51, "depth_of_the_deepest_atom_whose_bonding_differs_from_the_bulks_angstrom": 4.5, "k_mesh": [4, 2, 1], "largest_force_eV_per_angstrom": 0.098, "relaxation_settled": true, "thickest_mixed_layer_angstrom": 0.2, "contact_atoms": 117, "contact_atoms_over_3.6_angstrom_from_the_semiconductors": 88, "structure_from_the_learned_potential": {"lattice_angstrom": [[-4.346, 7.528, 0.0], [-8.692, -7.528, 0.0], [1.633, 2.04, 43.039]], "species": ["Si", "Si", "Si", "Si", "Si", "Si", "Si", "Si", "Si", "Si", "W", "W", "W", "W", "W", "W", "W", "W", "W", "W", "Si", "Si", "Si", "Si", "Si", "Se", "Se", "Si", "Si", "Se", "Se", "Se", "Se", "Se", "Se", "Cd", "Cd", "Cd", "Cd", "Cd", "Cd", "Se", "Se", "Se", "Se", "Se", "Se", "Cd", "Cd", "Cd", "Cd", "Cd", "Cd", "Se", "Se", "Se", "Se", "Se", "Se", "Cd", "Cd", "Cd", "Cd", "Cd", "Cd", "Se", "Se", "Se", "Se", "Se", "Se", "Cd", "Cd", "Cd", "Cd", "Cd", "Cd", "Se", "Se", "Se", "Se", "Se", "Se", "Cd", "Cd", "Cd", "Cd", "Cd", "Cd", "Se", "Se", "Se", "Se", "Se", "Se", "Cd", "Cd", "Cd", "Cd", "Cd", "Cd", "Se", "Se", "Se", "Se", "Se", "Se", "Cd", "Cd", "Cd", "Cd", "Cd", "Cd", "Se", "Se", "Se", "Se", "Se", "Se", "Si", "Si", "Si", "Si", "Si", "Si", "Si", "Si", "Si", "Si", "W", "W", "W", "W", "W", "W", "W", "W", "W", "W", "Si", "Si", "Si", "Si", "Si", "Si", "Si", "Si", "Si", "Si", "Si", "Si", "Si", "Si", "Si", "Si", "Si", "Si", "Si", "Si", "W", "W", "W", "W", "W", "W", "W", "W", "W", "W", "Si", "Si", "Si", "Si", "Si", "Si", "Si", "Si", "Si", "Si", "Si", "Si", "Si", "Si", "Si", "Si", "Si", "Si", "Si", "Si", "W", "W", "W", "W", "W", "W", "W", "W", "W", "W", "Si", "Si", "Si", "Si", "Si", "Si", "Si", "Si", "Si", "Si"], "cartesian_positions_angstrom": [[-4.474, -0.317, -16.396], [-7.582, 0.437, -16.407], [-5.359, -3.318, -16.382], [-8.44, -2.53, -16.369], [-6.653, 3.462, -16.37], [-9.296, -5.547, -16.352], [-1.449, -1.047, -16.327], [-10.617, 1.254, -16.31], [-3.612, 2.711, -16.296], [-11.478, -1.787, -16.273], [-9.516, -0.636, -15.152], [-5.625, 1.491, -15.135], [-6.42, -1.415, -15.134], [-8.598, 2.346, -15.094], [-4.731, 4.574, -15.069], [-12.612, 0.132, -15.069], [-10.32, -3.671, -15.057], [-3.404, -2.165, -15.053], [-7.367, -4.394, -15.031], [-2.577, 0.832, -14.995], [-5.349, -3.265, -13.785], [-7.649, 0.396, -13.774], [-6.637, 3.422, -13.749], [-8.378, -2.354, -13.755], [-1.399, -1.096, -13.7], [-4.513, -0.361, -13.526], [-9.286, -5.536, -13.509], [-4.014, 2.442, -13.505], [-10.319, 1.917, -13.332], [-11.027, -0.225, -13.027], [-3.095, 4.414, -12.999], [-7.675, -0.882, -11.767], [-5.919, 2.548, -11.709], [-5.319, -4.143, -11.585], [-1.747, -0.835, -11.402], [-4.275, 7.505, -9.623], [-6.413, 4.358, -9.846], [-8.58, 0.114, -9.396], [-6.502, -3.747, -9.169], [-4.52, 0.117, -8.774], [-2.156, 3.745, -8.684], [-10.881, 1.2, -8.552], [-4.275, -2.456, -8.447], [-8.641, -2.44, -8.439], [-6.604, 1.557, -8.402], [-4.299, 5.111, -8.397], [-2.123, 1.194, -8.423], [-10.865, 1.255, -5.757], [-4.346, -2.509, -5.757], [-8.692, -2.509, -5.757], [-6.519, 1.255, -5.757], [-4.346, 5.018, -5.757], [-2.173, 1.255, -5.757], [-8.692, 0.0, -4.877], [-6.519, 3.764, -4.877], [-6.519, -3.764, -4.877], [-4.346, 0.0, -4.877], [-10.865, -3.764, -4.877], [0.0, 0.0, -4.877], [-8.692, 0.0, -2.212], [-6.519, 3.764, -2.212], [-6.519, -3.764, -2.212], [-4.346, 0.0, -2.212], [-10.865, -3.764, -2.212], [0.0, 0.0, -2.212], [-10.865, 1.255, -1.332], [-4.346, -2.509, -1.332], [-8.692, -2.509, -1.332], [-6.519, 1.255, -1.332], [-4.346, 5.018, -1.332], [-2.173, 1.255, -1.332], [-10.865, 1.255, 1.332], [-4.346, -2.509, 1.332], [-8.692, -2.509, 1.332], [-6.519, 1.255, 1.332], [-4.346, 5.018, 1.332], [-2.173, 1.255, 1.332], [-8.692, 0.0, 2.212], [-6.519, 3.764, 2.212], [-6.519, -3.764, 2.212], [-4.346, 0.0, 2.212], [-10.865, -3.764, 2.212], [0.0, 0.0, 2.212], [-8.692, 0.0, 4.877], [-6.519, 3.764, 4.877], [-6.519, -3.764, 4.877], [-4.346, 0.0, 4.877], [-10.865, -3.764, 4.877], [0.0, 0.0, 4.877], [-10.865, 1.255, 5.757], [-4.346, -2.509, 5.757], [-8.692, -2.509, 5.757], [-6.519, 1.255, 5.757], [-4.346, 5.018, 5.757], [-2.173, 1.255, 5.757], [-11.02, 1.201, 8.36], [-4.332, -2.308, 8.419], [-8.847, -2.563, 8.36], [-6.505, 1.456, 8.419], [-4.238, 4.861, 8.452], [-2.064, 1.097, 8.452], [-8.714, 0.032, 8.944], [-6.541, -3.732, 8.944], [-6.578, 3.942, 9.456], [-4.405, 0.178, 9.456], [-10.736, -3.986, 9.504], [-12.909, -0.222, 9.504], [-9.345, 0.464, 11.398], [-7.172, -3.3, 11.398], [-6.941, 4.32, 12.12], [-4.768, 0.556, 12.12], [-1.575, 2.751, 12.179], [-3.748, 6.515, 12.179], [-1.946, -0.086, 12.49], [-4.119, 3.678, 12.489], [-9.205, -1.973, 12.465], [-7.032, -5.737, 12.465], [-7.337, 1.604, 12.508], [-5.164, -2.16, 12.508], [-9.635, -4.674, 14.77], [-11.808, -0.911, 14.77], [-8.773, -1.687, 14.783], [-6.6, -5.45, 14.783], [-7.8, 1.388, 14.802], [-4.788, 0.644, 14.807], [-5.627, -2.376, 14.802], [-6.961, 4.408, 14.807], [-1.815, -0.118, 14.833], [-3.988, 3.646, 14.833], [-7.647, -3.533, 16.153], [-9.82, 0.231, 16.153], [-6.781, -0.522, 16.177], [-8.954, 3.242, 16.177], [-8.538, -6.541, 16.212], [-10.711, -2.777, 16.212], [-2.88, 1.76, 16.231], [-5.054, 5.524, 16.231], [-5.908, 2.506, 16.233], [-3.734, -1.258, 16.233], [-9.604, -4.65, 17.439], [-11.777, -0.886, 17.439], [-6.562, -5.413, 17.434], [-8.735, -1.649, 17.434], [-5.701, -2.405, 17.444], [-7.874, 1.358, 17.444], [-4.836, 0.614, 17.452], [-7.009, 4.377, 17.452], [-3.963, 3.638, 17.48], [-1.79, -0.126, 17.48], [-8.958, 3.248, 18.763], [-5.048, 5.515, 18.783], [-3.745, -1.265, 18.777], [-6.784, -0.516, 18.762], [-9.828, 0.236, 18.76], [-8.521, -6.533, 18.772], [-2.875, 1.751, 18.783], [-5.918, 2.499, 18.777], [-7.656, -3.528, 18.759], [-10.694, -2.769, 18.772], [-7.008, 4.381, 20.113], [-11.78, -0.885, 20.111], [-1.787, -0.132, 20.116], [-4.834, 0.616, 20.112], [-7.878, 1.367, 20.099], [-6.568, -5.405, 20.098], [-9.607, -4.649, 20.111], [-3.96, 3.632, 20.116], [-5.703, -2.397, 20.1], [-8.742, -1.641, 20.098], [-8.962, 3.25, 21.4], [-5.044, 5.511, 21.405], [-3.744, -1.266, 21.401], [-6.789, -0.513, 21.397], [-9.827, 0.241, 21.403], [-8.52, -6.533, 21.404], [-2.871, 1.748, 21.406], [-5.918, 2.498, 21.399], [-7.654, -3.522, 21.401], [-10.694, -2.768, 21.407], [-7.005, 4.381, 22.735], [-11.779, -0.888, 22.747], [-1.782, -0.136, 22.739], [-4.828, 0.615, 22.733], [-7.878, 1.372, 22.739], [-6.57, -5.403, 22.745], [-9.606, -4.65, 22.745], [-3.955, 3.628, 22.74], [-5.702, -2.394, 22.738], [-8.744, -1.638, 22.744], [-5.043, 5.509, 24.039], [-9.836, 0.244, 24.057], [-8.524, -6.533, 24.057], [-2.865, 1.744, 24.04], [-5.919, 2.498, 24.026], [-8.969, 3.26, 24.051], [-7.659, -3.518, 24.046], [-10.692, -2.77, 24.064], [-3.742, -1.266, 24.045], [-6.79, -0.51, 24.034], [-7.003, 4.374, 25.353], [-11.77, -0.891, 25.384], [-1.768, -0.145, 25.364], [-4.829, 0.614, 25.346], [-7.897, 1.378, 25.358], [-6.573, -5.404, 25.386], [-9.603, -4.646, 25.388], [-3.951, 3.623, 25.357], [-5.704, -2.387, 25.37], [-8.746, -1.624, 25.388]]}, "structure_relaxed_in_r2scan": {"lattice_angstrom": [[-4.346, 7.528, 0.0], [-8.692, -7.528, 0.0], [1.645, 2.044, 43.055]], "species": ["Si", "Si", "Si", "Si", "Si", "Si", "Si", "Si", "Si", "Si", "W", "W", "W", "W", "W", "W", "W", "W", "W", "W", "Si", "Si", "Si", "Si", "Si", "Se", "Se", "Si", "Si", "Se", "Se", "Se", "Se", "Se", "Se", "Cd", "Cd", "Cd", "Cd", "Cd", "Cd", "Se", "Se", "Se", "Se", "Se", "Se", "Cd", "Cd", "Cd", "Cd", "Cd", "Cd", "Se", "Se", "Se", "Se", "Se", "Se", "Cd", "Cd", "Cd", "Cd", "Cd", "Cd", "Se", "Se", "Se", "Se", "Se", "Se", "Cd", "Cd", "Cd", "Cd", "Cd", "Cd", "Se", "Se", "Se", "Se", "Se", "Se", "Cd", "Cd", "Cd", "Cd", "Cd", "Cd", "Se", "Se", "Se", "Se", "Se", "Se", "Cd", "Cd", "Cd", "Cd", "Cd", "Cd", "Se", "Se", "Se", "Se", "Se", "Se", "Cd", "Cd", "Cd", "Cd", "Cd", "Cd", "Se", "Se", "Se", "Se", "Se", "Se", "Si", "Si", "Si", "Si", "Si", "Si", "Si", "Si", "Si", "Si", "W", "W", "W", "W", "W", "W", "W", "W", "W", "W", "Si", "Si", "Si", "Si", "Si", "Si", "Si", "Si", "Si", "Si", "Si", "Si", "Si", "Si", "Si", "Si", "Si", "Si", "Si", "Si", "W", "W", "W", "W", "W", "W", "W", "W", "W", "W", "Si", "Si", "Si", "Si", "Si", "Si", "Si", "Si", "Si", "Si", "Si", "Si", "Si", "Si", "Si", "Si", "Si", "Si", "Si", "Si", "W", "W", "W", "W", "W", "W", "W", "W", "W", "W", "Si", "Si", "Si", "Si", "Si", "Si", "Si", "Si", "Si", "Si"], "cartesian_positions_angstrom": [[-4.478, -0.315, -16.406], [-7.639, 0.434, -16.415], [-5.359, -3.303, -16.378], [-8.462, -2.53, -16.365], [-6.643, 3.46, -16.352], [-9.293, -5.552, -16.365], [-1.424, -1.062, -16.338], [-10.626, 1.266, -16.306], [-3.617, 2.694, -16.32], [-11.486, -1.804, -16.272], [-9.545, -0.639, -15.144], [-5.631, 1.463, -15.128], [-6.427, -1.39, -15.162], [-8.602, 2.352, -15.066], [-4.724, 4.563, -15.077], [-12.602, 0.155, -15.053], [-10.352, -3.722, -15.061], [-3.424, -2.155, -15.036], [-7.374, -4.384, -14.98], [-2.593, 0.803, -15.001], [-5.347, -3.196, -13.757], [-7.691, 0.408, -13.774], [-6.656, 3.4, -13.732], [-8.386, -2.366, -13.766], [-1.368, -1.093, -13.691], [-4.356, -0.294, -13.432], [-9.195, -5.512, -13.462], [-3.982, 2.373, -13.514], [-10.283, 2.001, -13.256], [-11.012, -0.179, -13.0], [-3.124, 4.371, -12.975], [-7.655, -0.871, -11.783], [-5.983, 2.515, -11.685], [-5.272, -4.088, -11.517], [-1.672, -0.87, -11.397], [-4.241, 7.479, -9.61], [-6.469, 4.35, -9.888], [-8.62, 0.11, -9.424], [-6.555, -3.71, -9.209], [-4.535, 0.12, -8.751], [-2.201, 3.721, -8.682], [-10.887, 1.224, -8.53], [-4.3, -2.451, -8.426], [-8.695, -2.441, -8.434], [-6.638, 1.531, -8.388], [-4.343, 5.078, -8.386], [-2.129, 1.174, -8.421], [-10.865, 1.255, -5.757], [-4.346, -2.509, -5.757], [-8.692, -2.509, -5.757], [-6.519, 1.255, -5.757], [-4.346, 5.018, -5.757], [-2.173, 1.255, -5.757], [-8.692, 0.0, -4.877], [-6.519, 3.764, -4.877], [-6.519, -3.764, -4.877], [-4.346, 0.0, -4.877], [-10.865, -3.764, -4.877], [0.0, 0.0, -4.877], [-8.692, 0.0, -2.212], [-6.519, 3.764, -2.212], [-6.519, -3.764, -2.212], [-4.346, 0.0, -2.212], [-10.865, -3.764, -2.212], [0.0, 0.0, -2.212], [-10.865, 1.255, -1.332], [-4.346, -2.509, -1.332], [-8.692, -2.509, -1.332], [-6.519, 1.255, -1.332], [-4.346, 5.018, -1.332], [-2.173, 1.255, -1.332], [-10.865, 1.255, 1.332], [-4.346, -2.509, 1.332], [-8.692, -2.509, 1.332], [-6.519, 1.255, 1.332], [-4.346, 5.018, 1.332], [-2.173, 1.255, 1.332], [-8.692, 0.0, 2.212], [-6.519, 3.764, 2.212], [-6.519, -3.764, 2.212], [-4.346, 0.0, 2.212], [-10.865, -3.764, 2.212], [0.0, 0.0, 2.212], [-8.692, 0.0, 4.877], [-6.519, 3.764, 4.877], [-6.519, -3.764, 4.877], [-4.346, 0.0, 4.877], [-10.865, -3.764, 4.877], [0.0, 0.0, 4.877], [-10.865, 1.255, 5.757], [-4.346, -2.509, 5.757], [-8.692, -2.509, 5.757], [-6.519, 1.255, 5.757], [-4.346, 5.018, 5.757], [-2.173, 1.255, 5.757], [-11.005, 1.205, 8.374], [-4.321, -2.3, 8.44], [-8.832, -2.559, 8.373], [-6.493, 1.464, 8.44], [-4.233, 4.86, 8.47], [-2.059, 1.096, 8.47], [-8.7, 0.034, 8.962], [-6.528, -3.729, 8.964], [-6.574, 3.94, 9.452], [-4.399, 0.176, 9.452], [-10.737, -3.973, 9.478], [-12.909, -0.21, 9.478], [-9.385, 0.473, 11.417], [-7.213, -3.29, 11.419], [-6.934, 4.326, 12.18], [-4.758, 0.562, 12.18], [-1.553, 2.717, 12.224], [-3.726, 6.476, 12.226], [-1.929, -0.097, 12.486], [-4.107, 3.659, 12.485], [-9.255, -1.972, 12.44], [-7.08, -5.737, 12.437], [-7.359, 1.599, 12.501], [-5.188, -2.161, 12.502], [-9.547, -4.694, 14.74], [-11.73, -0.924, 14.743], [-8.894, -1.749, 14.744], [-6.72, -5.514, 14.739], [-7.73, 1.438, 14.77], [-4.762, 0.699, 14.78], [-5.554, -2.322, 14.772], [-6.939, 4.446, 14.78], [-1.846, -0.094, 14.804], [-4.042, 3.647, 14.804], [-7.589, -3.5, 16.101], [-9.764, 0.264, 16.099], [-6.835, -0.546, 16.168], [-9.008, 3.218, 16.165], [-8.54, -6.565, 16.215], [-10.718, -2.806, 16.217], [-2.863, 1.785, 16.236], [-5.041, 5.545, 16.233], [-5.914, 2.519, 16.233], [-3.734, -1.241, 16.232], [-9.589, -4.661, 17.449], [-11.766, -0.899, 17.447], [-6.578, -5.423, 17.439], [-8.752, -1.66, 17.439], [-5.672, -2.381, 17.456], [-7.851, 1.38, 17.458], [-4.839, 0.628, 17.457], [-7.012, 4.392, 17.457], [-3.985, 3.642, 17.499], [-1.804, -0.118, 17.498], [-8.961, 3.251, 18.759], [-5.046, 5.519, 18.784], [-3.744, -1.258, 18.777], [-6.789, -0.513, 18.759], [-9.82, 0.24, 18.761], [-8.517, -6.537, 18.776], [-2.872, 1.756, 18.785], [-5.919, 2.504, 18.779], [-7.646, -3.523, 18.762], [-10.692, -2.772, 18.774], [-7.012, 4.381, 20.115], [-11.77, -0.881, 20.108], [-1.782, -0.133, 20.124], [-4.835, 0.619, 20.112], [-7.883, 1.368, 20.103], [-6.562, -5.403, 20.098], [-9.598, -4.646, 20.109], [-3.953, 3.635, 20.123], [-5.706, -2.397, 20.104], [-8.737, -1.641, 20.099], [-8.96, 3.256, 21.416], [-5.044, 5.511, 21.42], [-3.742, -1.261, 21.416], [-6.786, -0.508, 21.415], [-9.825, 0.243, 21.419], [-8.521, -6.534, 21.422], [-2.872, 1.747, 21.415], [-5.915, 2.502, 21.416], [-7.651, -3.521, 21.415], [-10.694, -2.77, 21.421], [-7.001, 4.386, 22.74], [-11.781, -0.89, 22.75], [-1.776, -0.134, 22.745], [-4.832, 0.618, 22.739], [-7.878, 1.375, 22.746], [-6.563, -5.402, 22.751], [-9.601, -4.652, 22.748], [-3.954, 3.629, 22.742], [-5.704, -2.389, 22.744], [-8.74, -1.636, 22.749], [-5.044, 5.508, 24.044], [-9.837, 0.243, 24.073], [-8.516, -6.532, 24.056], [-2.862, 1.743, 24.052], [-5.912, 2.508, 24.04], [-8.963, 3.265, 24.066], [-7.653, -3.519, 24.068], [-10.687, -2.771, 24.068], [-3.741, -1.265, 24.059], [-6.792, -0.511, 24.037], [-6.999, 4.386, 25.372], [-11.768, -0.892, 25.404], [-1.767, -0.145, 25.385], [-4.828, 0.62, 25.363], [-7.9, 1.378, 25.377], [-6.565, -5.4, 25.402], [-9.601, -4.658, 25.39], [-3.953, 3.619, 25.369], [-5.7, -2.376, 25.388], [-8.747, -1.631, 25.404]]}}, {"contact_face": "(110)", "contact_strains_percent": [-3.5, -4.3], "area_angstrom2": 49.1, "formula": "Cd21Se24Si36W19", "electron_barrier_eV": -0.39, "hole_barrier_eV": 1.81, "interface_energy_J_per_m2": 1.66, "rough_electron_barrier_at_the_opposite_face_eV": 0.13, "depth_of_the_deepest_atom_whose_bonding_differs_from_the_bulks_angstrom": 4.3, "k_mesh": [4, 4, 1], "largest_force_eV_per_angstrom": 0.139, "relaxation_settled": true, "thickest_mixed_layer_angstrom": 0.0, "contact_atoms": 55, "contact_atoms_over_3.6_angstrom_from_the_semiconductors": 42, "structure_from_the_learned_potential": {"lattice_angstrom": [[6.519, 3.764, 0.0], [-6.519, 3.764, 0.0], [3.726, 0.348, 40.729]], "species": ["Si", "Si", "Si", "Si", "W", "W", "Si", "Si", "W", "W", "Si", "Si", "Si", "W", "W", "Si", "Si", "Si", "W", "Se", "Se", "Se", "Cd", "Cd", "Cd", "Se", "Se", "Se", "Cd", "Cd", "Cd", "Se", "Se", "Se", "Cd", "Cd", "Cd", "Se", "Se", "Se", "Cd", "Cd", "Cd", "Se", "Se", "Se", "Cd", "Cd", "Cd", "Se", "Se", "Se", "Cd", "Cd", "Cd", "Se", "Se", "Se", "Cd", "Cd", "Cd", "Se", "Se", "Se", "Si", "Si", "Si", "Si", "Si", "Si", "W", "W", "W", "W", "W", "W", "Si", "Si", "Si", "Si", "Si", "Si", "W", "W", "W", "Si", "Si", "Si", "Si", "Si", "Si", "W", "W", "W", "Si", "Si", "Si", "Si", "Si", "Si"], "cartesian_positions_angstrom": [[-1.547, 5.894, -16.089], [-1.552, 3.385, -16.067], [0.624, 7.155, -16.067], [2.776, 3.399, -16.052], [4.966, 4.64, -16.125], [-3.724, 4.645, -16.124], [2.802, 5.894, -16.031], [0.628, 2.129, -16.031], [0.623, 4.642, -16.078], [3.908, 2.746, -13.884], [6.059, 4.026, -13.832], [-2.643, 4.008, -13.831], [-0.472, 5.276, -13.809], [1.722, 6.534, -13.806], [-0.465, 2.745, -13.805], [3.916, 5.235, -13.741], [1.759, 1.497, -13.741], [1.763, 3.986, -13.522], [0.354, 4.805, -11.535], [-1.847, 6.084, -11.418], [-4.466, 2.798, -11.281], [-0.308, 2.452, -11.28], [2.267, 3.711, -9.498], [-2.253, 3.735, -9.34], [-0.014, 0.082, -9.325], [2.169, 1.295, -8.399], [-2.212, 1.242, -8.398], [0.003, 5.015, -8.564], [2.173, 1.255, -5.757], [-2.173, 1.255, -5.757], [0.0, 5.018, -5.757], [-2.173, 3.764, -4.877], [0.0, 0.0, -4.877], [2.173, 3.764, -4.877], [-2.173, 3.764, -2.212], [0.0, 0.0, -2.212], [2.173, 3.764, -2.212], [2.173, 1.255, -1.332], [-2.173, 1.255, -1.332], [0.0, 5.018, -1.332], [2.173, 1.255, 1.332], [-2.173, 1.255, 1.332], [0.0, 5.018, 1.332], [-2.173, 3.764, 2.212], [0.0, 0.0, 2.212], [2.173, 3.764, 2.212], [-2.173, 3.764, 4.877], [0.0, 0.0, 4.877], [2.173, 3.764, 4.877], [2.173, 1.255, 5.757], [-2.173, 1.255, 5.757], [0.0, 5.018, 5.757], [2.169, 1.254, 8.398], [-2.178, 1.254, 8.398], [-0.004, 5.018, 8.398], [6.514, 3.763, 9.293], [-2.178, 3.763, 9.293], [2.168, 3.763, 9.293], [0.002, 7.518, 11.93], [-2.171, 3.754, 11.93], [2.175, 3.754, 11.93], [4.346, 5.009, 12.902], [-0.0, 5.009, 12.902], [-4.346, 5.009, 12.902], [4.327, 2.497, 15.435], [2.154, 6.261, 15.435], [-0.019, 2.497, 15.435], [0.011, 7.499, 15.5], [2.184, 3.735, 15.5], [-2.162, 3.735, 15.5], [-0.003, 4.996, 15.53], [4.343, 4.996, 15.53], [-4.35, 4.996, 15.53], [1.087, 6.876, 17.819], [-1.086, 3.112, 17.819], [3.26, 3.112, 17.819], [-1.092, 5.626, 17.755], [1.08, 1.862, 17.755], [3.254, 5.626, 17.756], [5.437, 4.365, 17.766], [1.091, 4.365, 17.766], [-3.255, 4.365, 17.766], [-4.346, 4.992, 20.079], [4.347, 4.992, 20.08], [0.001, 4.993, 20.079], [0.004, 2.482, 20.076], [2.178, 6.245, 20.076], [-2.169, 6.245, 20.076], [-2.172, 3.739, 20.077], [-0.002, 7.504, 20.076], [2.174, 3.738, 20.078], [3.26, 3.108, 22.356], [-1.085, 3.109, 22.356], [1.086, 6.873, 22.354], [1.092, 4.362, 22.353], [-3.255, 4.361, 22.353], [5.434, 4.363, 22.367], [-1.088, 5.622, 22.359], [1.083, 1.856, 22.359], [3.264, 5.616, 22.369]]}, "structure_relaxed_in_r2scan": {"lattice_angstrom": [[6.519, 3.764, 0.0], [-6.519, 3.764, 0.0], [3.733, 0.341, 40.825]], "species": ["Si", "Si", "Si", "Si", "W", "W", "Si", "Si", "W", "W", "Si", "Si", "Si", "W", "W", "Si", "Si", "Si", "W", "Se", "Se", "Se", "Cd", "Cd", "Cd", "Se", "Se", "Se", "Cd", "Cd", "Cd", "Se", "Se", "Se", "Cd", "Cd", "Cd", "Se", "Se", "Se", "Cd", "Cd", "Cd", "Se", "Se", "Se", "Cd", "Cd", "Cd", "Se", "Se", "Se", "Cd", "Cd", "Cd", "Se", "Se", "Se", "Cd", "Cd", "Cd", "Se", "Se", "Se", "Si", "Si", "Si", "Si", "Si", "Si", "W", "W", "W", "W", "W", "W", "Si", "Si", "Si", "Si", "Si", "Si", "W", "W", "W", "Si", "Si", "Si", "Si", "Si", "Si", "W", "W", "W", "Si", "Si", "Si", "Si", "Si", "Si"], "cartesian_positions_angstrom": [[-1.576, 5.927, -16.084], [-1.568, 3.412, -16.049], [0.607, 7.181, -16.051], [2.751, 3.428, -16.037], [4.95, 4.681, -16.093], [-3.751, 4.663, -16.092], [2.759, 5.913, -16.01], [0.604, 2.183, -16.007], [0.587, 4.681, -16.086], [3.905, 2.761, -13.877], [6.027, 4.058, -13.835], [-2.679, 4.044, -13.834], [-0.459, 5.293, -13.774], [1.702, 6.535, -13.722], [-0.461, 2.783, -13.717], [3.912, 5.259, -13.803], [1.744, 1.507, -13.791], [1.872, 3.919, -13.133], [0.356, 4.836, -11.481], [-1.854, 6.126, -11.372], [-4.502, 2.918, -11.209], [-0.51, 2.495, -11.201], [2.434, 3.57, -9.98], [-2.249, 3.687, -9.077], [-0.015, 0.048, -9.102], [2.168, 1.357, -8.368], [-2.295, 1.141, -8.353], [0.055, 4.956, -8.558], [2.173, 1.255, -5.757], [-2.173, 1.255, -5.757], [0.0, 5.018, -5.757], [-2.173, 3.764, -4.877], [0.0, 0.0, -4.877], [2.173, 3.764, -4.877], [-2.173, 3.764, -2.212], [0.0, 0.0, -2.212], [2.173, 3.764, -2.212], [2.173, 1.255, -1.332], [-2.173, 1.255, -1.332], [0.0, 5.018, -1.332], [2.173, 1.255, 1.332], [-2.173, 1.255, 1.332], [0.0, 5.018, 1.332], [-2.173, 3.764, 2.212], [0.0, 0.0, 2.212], [2.173, 3.764, 2.212], [-2.173, 3.764, 4.877], [0.0, 0.0, 4.877], [2.173, 3.764, 4.877], [2.173, 1.255, 5.757], [-2.173, 1.255, 5.757], [0.0, 5.018, 5.757], [2.182, 1.243, 8.409], [-2.164, 1.243, 8.409], [0.009, 5.007, 8.41], [6.529, 3.75, 9.292], [-2.163, 3.75, 9.292], [2.183, 3.75, 9.292], [0.034, 7.49, 11.944], [-2.139, 3.726, 11.944], [2.207, 3.726, 11.944], [4.374, 4.98, 12.887], [0.028, 4.98, 12.887], [-4.318, 4.98, 12.887], [4.316, 2.505, 15.564], [2.143, 6.269, 15.565], [-0.03, 2.505, 15.564], [0.003, 7.525, 15.588], [2.176, 3.761, 15.588], [-2.17, 3.761, 15.588], [-0.015, 5.015, 15.584], [4.331, 5.015, 15.585], [-4.361, 5.015, 15.584], [1.072, 6.896, 17.865], [-1.101, 3.133, 17.865], [3.245, 3.132, 17.865], [-1.099, 5.64, 17.845], [1.074, 1.876, 17.844], [3.247, 5.64, 17.846], [5.415, 4.39, 17.849], [1.069, 4.39, 17.848], [-3.277, 4.39, 17.848], [-4.361, 5.014, 20.149], [4.332, 5.014, 20.15], [-0.014, 5.014, 20.149], [-0.015, 2.507, 20.166], [2.159, 6.27, 20.168], [-2.188, 6.271, 20.167], [-2.186, 3.757, 20.167], [-0.015, 7.522, 20.164], [2.161, 3.757, 20.167], [3.244, 3.131, 22.449], [-1.1, 3.134, 22.449], [1.069, 6.898, 22.447], [1.071, 4.388, 22.459], [-3.274, 4.388, 22.457], [5.416, 4.388, 22.469], [-1.102, 5.643, 22.463], [1.07, 1.876, 22.462], [3.251, 5.637, 22.483]]}}], "notes_on_the_results": {"notes": ["in cells 1 and 2 the two interfaces together are rich in the semiconductor's anions, as the search could choose among a face's endings and add atoms; a real contact with fewer to draw on could have another barrier", "at electron barriers under 0.16 eV the Fermi level is inside r²SCAN's own conduction band, whose electrons may hold the barrier up", "the search could add or remove atoms at the chemical potentials given, as if from a reservoir, and the interface energy includes what that gained; had the two crystals been their only source, with pure elements left over, the same cells would give 2.39 J/m², or less if those elements reacted in turn", "the calculated gap is 0.2 to 0.4 eV narrower than the measured one"]}, "run_times": ["structure search with the learned potential PET-MAD, 3 runs (100 to 209 atoms): 464 to 1,209 s each on 16 vCPUs (AMD EPYC).", "r²SCAN relaxation in our DFT code (209 atoms): 851 s on 60 vCPUs (Intel Xeon).", "r²SCAN single point in our DFT code (209 atoms): 497 s on 60 vCPUs (AMD EPYC).", "r²SCAN relaxation in our DFT code (100 atoms): 314 s on 16 vCPUs (Intel Xeon).", "r²SCAN single point in our DFT code (100 atoms): 205 s on 16 vCPUs (Intel Xeon)."]}